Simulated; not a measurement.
{"formula": "Li2LaTcN4", "space_group": "Pmn2_1", "property": "effective masses", "method": {"name": "r²SCAN without spin–orbit coupling or phonons, as the bare bands' conductivity masses, averaged over each edge's carriers at 300 K", "program": "The DFT code and BoltzTraP2 26.3.1", "known_error": "In our tests against HSE06 with spin–orbit coupling, r²SCAN's mean masses were 8% off for the electrons of 12 semiconductors and 13% off for the holes of nine, which were mostly too light."}, "notes": ["A carrier's mass is the harmonic mean over directions.", "The distance to the next band is the least at one k-point, among the states within 0.1 eV of the edge.", "Coordinates of k are in the reciprocal axes of the conventional cell.", "The remaining notes are on the crystal's structure and ground state.", "The gap in r²SCAN is typically 20 to 30% too narrow, by our tests."], "values": {"electron_mass_mₑ": 2.7, "electron_masses_by_direction_mₑ": {"along a": 2.0, "along c": 2.3, "along b": 5.3}, "electron_density_of_states_mass_mₑ": 6.2, "effective_density_of_conduction_states_at_300_K_per_cm3": 3.9e+20, "conduction_bottom_at": "near k = (0, 0.5, 0.39)", "distance_to_the_next_conduction_band_eV": 0.0, "hole_mass_mₑ": 1.4, "hole_masses_by_direction_mₑ": {"along b": 0.91, "along a": 1.0, "along c": 7.8}, "hole_density_of_states_mass_mₑ": 1.8, "effective_density_of_valence_states_at_300_K_per_cm3": 6.3e+19, "valence_top_at": "zone-boundary point k = (0, 0.5, 0)", "distance_to_the_next_valence_band_eV": 0.0}, "structure": {"cell": {"a": 7.673, "b": 5.203, "c": 5.177}, "sites": [["Li", "4b", 0.2464, 0.2089, 0], ["La", "2a", 0, 0.2279, 0.4962], ["Tc", "2a", 0, 0.7, 0.0113], ["N", "2a", 0, 0.356, 0.9638], ["N", "2a", 0, 0.735, 0.3578], ["N", "4b", 0.1928, 0.8417, 0.8748]], "relaxed_in": "r²SCAN", "starting_structure": "a calculated one from the Alexandria database"}, "ground_state": {"method": "r²SCAN", "program": "dft", "energy_above_hull_meV_per_atom": 0, "magnetic_order": "none"}, "notes_on_the_results": {"notes": ["Two bands meet at the conduction bottom, to within 5 meV."]}, "run_times": {"this_property": ["r²SCAN single point with band energies, 2 runs (16 atoms, 54 k-points): 15 s (bands at 1 k-point) and 25 s (bands at 54 k-points) on 4 vCPUs (Intel Xeon).", "r²SCAN single point with band energies, 5 runs (16 atoms, 54 k-points): from 18 s (bands at 208 k-points) to 25 s (bands at 266 k-points) on 16 vCPUs, summing to 1.7 min.", "BoltzTraP2, band interpolation and Boltzmann transport (16 atoms, 8 bands, 744 irreducible k-points): 34 s on 4 vCPUs (AMD EPYC).", "Together these used 33 vCPU-minutes."]}}